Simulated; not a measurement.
{"material": "amorphous As₃₆Ge₃₂Se₃₂", "family": "selector and phase-change alloys", "design": {"base": "As", "second": "Ge", "second_percent": 32, "third": "Se", "third_percent": 32, "fourth": null, "fourth_percent": 0}, "nominal_atomic_percent": {"As": 36.0, "Ge": 32.0, "Se": 32.0}, "method": "One cell of this glass, which learned potentials quenched from the melt and DFT then relaxed. One cell's values scatter about the glass's. The melts were cooled under a load, which was chosen to bring six trial glasses near their measured densities. So fast a quench leaves more disorder than a real glass has, and the composition may really crystallise or unmix. VASP then calculated the cells in r²SCAN+rVV10 at one k-point, without spin. A cell counts as relaxed if no force is over 0.15 eV/Å. A learned potential proposes how the ions follow a strain or a field, and directions in which it slides are pinned. That can leave one cell's modulus a fifth too high. The moduli are Voigt's averages, an upper bound. Neighbours are counted within 0.4 Å of the sum of their covalent radii but not across four-membered rings, and their means are over the atoms. The mean bond length averages each kind of bond's median. The formation energy is from the elements' crystals and molecules, whose runs had their own cutoff and k-meshes, with no correction. The electrons' responses are plain r²SCAN's. The spectrum is of independent electrons on a finer mesh, with the empty bands raised by HSE06's shift. Tauc's line is fitted where α is 100,000 to 400,000 per cm. The index is at 1550 nm, from that spectrum alone. The index leaves out the defects' absorption, below the Tauc gap or under 0.25 eV in r²SCAN. A nearly gapless cell's index can be a fifth from the others'.", "check_against_measurements": {"summary": "Against measurements on chalcogenide films and glasses, this method's mean error, and its root-mean-square error in a change, were: density 3% low and 4% (32 cases, and 1 with no value); Young's modulus 14% low and 20% (32 cases); index 7% high and 11% (18 cases); dielectric constant κ 4% high and 24% (8 cases, and 2 with no value); Tauc gap 22% low and 29% (27 cases). Over amorphous materials of all sorts, they were 1% high and 2% for 50 bond lengths, and 1% high and 13% for 53 coordination numbers. Between like materials the Tauc gap did no better than predicting no change. There were too few cases to judge dielectric constant κ. No formation energy or thermal conductivity was compared.", "properties": {"density": {"bar": "met", "least_change_taken_as_resolved": "10%"}, "Young's modulus": {"bar": "missed, with an error in a change of 20%, against a bar of 13% and 44% for predicting no change", "least_change_taken_as_resolved": "22%"}, "refractive index": {"bar": "missed, with an error in a change of 11%, against a bar of 3.5% and 22% for predicting no change", "least_change_taken_as_resolved": "13%"}, "mean bond length": {"bar": "missed, with an error in a change of 2.7% among films, against a bar of 2% and 22% for predicting no change", "least_change_taken_as_resolved": "4%"}, "mean coordination number": {"bar": "missed, with an error in a change of 13% (15% among films), against a bar of 10% and 69% for predicting no change", "least_change_taken_as_resolved": "17%"}}, "failed": {"Tauc gap, between like materials": "an error in a change of 29%, against a bar of 9% and 24% for predicting no change"}}, "atoms_in_the_cell": {"As": 36, "Ge": 32, "Se": 32}, "density_g_per_cm3": 4.777, "youngs_modulus_gpa": 30.088, "mean_coordination": 3.0, "mean_bond_length_angstrom": 2.455, "formation_energy_ev_per_atom": -0.024, "bulk_modulus_gpa": 21.338, "shear_modulus_gpa": 11.893, "failures": [], "structure_from_the_learned_potential": {"cubic_cell_side_angstrom": 13.856, "positions_angstrom": {"As": [[1.617, 2.276, 2.677], [5.433, 12.138, 1.478], [8.198, 6.587, 3.789], [6.009, 13.11, 4.893], [5.22, 9.282, 2.969], [7.225, 11.207, 12.147], [10.991, 11.498, 12.2], [5.357, 10.35, 13.586], [10.29, 4.266, 10.794], [13.168, 3.336, 12.581], [0.338, 11.711, 10.877], [9.078, 4.753, 12.895], [11.381, 11.168, 7.75], [3.579, 10.898, 11.912], [11.697, 6.369, 10.68], [8.776, 8.492, 7.286], [4.586, 2.679, 5.05], [3.215, 11.81, 2.511], [12.046, 13.43, 13.374], [10.536, 9.293, 3.988], [3.947, 4.442, 0.079], [10.398, 6.768, 6.532], [8.0, 2.013, 6.886], [6.842, 1.575, 4.69], [13.167, 12.509, 6.579], [1.721, 0.005, 8.804], [12.213, 10.689, 2.828], [2.951, 8.931, 8.671], [13.0, 9.319, 7.976], [10.099, 8.232, 11.008], [1.481, 0.008, 11.284], [5.124, 0.354, 0.177], [2.053, 7.346, 6.915], [4.057, 1.928, 2.751], [13.277, 10.592, 12.885], [3.729, 6.405, 12.503]], "Ge": [[0.856, 9.524, 9.8], [10.51, 3.46, 0.614], [8.297, 7.505, 9.483], [7.028, 7.544, 5.793], [0.274, 9.364, 3.689], [1.39, 2.452, 9.002], [7.324, 13.468, 13.122], [1.307, 3.667, 11.277], [5.724, 13.239, 7.308], [13.082, 1.124, 11.81], [11.891, 12.098, 9.988], [7.468, 8.494, 2.431], [10.103, 1.204, 5.902], [8.493, 5.072, 9.371], [0.898, 9.376, 6.138], [3.667, 7.566, 1.899], [11.889, 12.586, 4.399], [4.957, 4.999, 4.531], [2.073, 4.472, 1.767], [12.136, 0.781, 7.313], [3.762, 13.681, 3.992], [12.099, 7.009, 8.308], [3.212, 13.045, 12.986], [10.087, 1.047, 13.639], [1.856, 2.713, 5.219], [6.107, 5.97, 11.582], [5.422, 11.971, 10.662], [9.601, 7.185, 13.197], [12.092, 4.908, 1.951], [11.03, 2.275, 3.897], [11.249, 7.235, 2.646], [4.057, 0.756, 8.568]], "Se": [[0.311, 5.915, 7.728], [5.662, 5.784, 6.64], [0.066, 8.504, 11.8], [6.439, 5.332, 2.726], [1.657, 9.004, 1.749], [2.531, 10.79, 7.172], [12.409, 0.561, 2.947], [3.196, 2.728, 12.447], [3.583, 3.094, 8.275], [8.674, 13.63, 1.234], [7.832, 0.003, 8.165], [9.604, 12.899, 5.043], [6.128, 8.038, 10.2], [9.46, 4.667, 7.187], [2.06, 5.894, 10.836], [0.246, 5.64, 0.801], [2.819, 5.942, 3.722], [13.475, 2.772, 7.277], [7.448, 7.9, 0.115], [5.153, 0.512, 10.678], [9.216, 3.177, 2.635], [8.845, 10.393, 2.728], [2.002, 0.248, 5.594], [13.198, 7.242, 4.144], [12.615, 4.041, 4.123], [5.477, 9.303, 5.337], [11.512, 8.175, 0.406], [11.526, 0.591, 9.667], [6.37, 4.18, 9.822], [8.571, 1.144, 11.768], [1.705, 12.947, 0.996], [5.635, 11.136, 8.435]]}}, "structure_relaxed_by_dft": {"cubic_cell_side_angstrom": 13.793, "positions_angstrom": {"As": [[1.742, 2.24, 2.352], [5.342, 11.954, 1.466], [8.157, 6.527, 3.797], [5.974, 13.086, 4.853], [5.219, 9.222, 2.999], [7.186, 11.161, 12.08], [10.863, 11.333, 12.257], [5.329, 10.19, 13.447], [10.281, 4.236, 10.713], [13.175, 3.306, 12.633], [0.168, 11.587, 10.769], [9.131, 4.676, 12.86], [11.255, 11.03, 7.635], [3.537, 10.765, 11.845], [11.68, 6.322, 10.591], [8.753, 8.493, 7.236], [4.524, 2.63, 5.121], [3.131, 11.643, 2.509], [11.925, 13.316, 13.372], [10.556, 9.478, 4.171], [4.152, 4.461, 0.007], [10.358, 6.774, 6.416], [7.942, 2.084, 6.817], [6.777, 1.629, 4.624], [13.07, 12.49, 6.636], [1.619, 0.053, 8.705], [12.128, 10.754, 2.808], [2.966, 8.908, 8.675], [12.943, 9.257, 7.936], [10.093, 8.185, 10.956], [1.32, 13.7, 11.156], [5.014, 0.253, 0.244], [2.104, 7.342, 6.852], [4.155, 1.901, 2.727], [13.202, 10.501, 12.853], [3.835, 6.413, 12.352]], "Ge": [[0.828, 9.401, 9.799], [10.797, 3.463, 0.555], [8.271, 7.481, 9.418], [6.973, 7.496, 5.802], [0.273, 9.392, 3.616], [1.33, 2.485, 8.982], [7.249, 13.41, 13.12], [1.366, 3.664, 11.255], [5.672, 13.188, 7.258], [12.94, 1.097, 11.768], [11.61, 11.925, 9.958], [7.498, 8.478, 2.459], [10.08, 1.28, 5.872], [8.456, 5.04, 9.302], [0.911, 9.368, 6.087], [3.719, 7.522, 1.86], [11.907, 12.628, 4.378], [4.919, 4.941, 4.527], [2.259, 4.483, 1.642], [11.994, 0.817, 7.402], [3.675, 13.606, 3.942], [12.078, 6.944, 8.184], [3.101, 12.932, 12.927], [10.017, 1.083, 13.666], [1.581, 2.812, 4.794], [6.234, 5.981, 11.499], [5.367, 11.887, 10.584], [9.558, 7.106, 13.146], [12.247, 5.043, 2.024], [11.121, 2.349, 3.919], [10.929, 7.215, 2.927], [3.972, 0.747, 8.488]], "Se": [[0.389, 5.863, 7.612], [5.664, 5.691, 6.651], [0.139, 8.389, 11.832], [6.387, 5.268, 2.694], [1.666, 8.875, 1.681], [2.549, 10.767, 7.187], [12.395, 0.624, 2.869], [3.284, 2.72, 12.416], [3.515, 3.077, 8.148], [8.552, 13.611, 1.313], [7.758, 0.089, 8.12], [9.61, 12.895, 5.015], [6.088, 8.062, 10.054], [9.455, 4.659, 7.1], [2.212, 5.843, 10.658], [0.441, 5.574, 0.616], [2.82, 5.956, 3.704], [13.209, 2.861, 7.517], [7.392, 7.825, 0.137], [5.034, 0.475, 10.624], [9.397, 3.303, 2.622], [8.731, 10.441, 2.933], [1.795, 0.279, 5.38], [13.114, 7.305, 4.187], [12.853, 3.971, 4.265], [5.332, 9.214, 5.36], [11.379, 8.038, 0.58], [11.23, 0.483, 9.677], [6.321, 4.155, 9.717], [8.454, 1.166, 11.79], [1.579, 12.72, 0.988], [5.718, 11.067, 8.373]]}}, "run_times": ["melt and quench on a learned NEP in LAMMPS, and an anneal on PET-MAD-S 1.6, 6 runs (100 atoms): 1,118 to 1,143 s each on 4 vCPUs (AMD EPYC).", "r²SCAN+rVV10 relaxation in VASP, 6 runs (100 atoms): 440 to 1,942 s each on 16 vCPUs (AMD EPYC, Intel Xeon).", "r²SCAN response to a field in VASP, 4 runs (100 atoms): 1,127 to 3,654 s each on 16 vCPUs (AMD EPYC, Intel Xeon).", "r²SCAN+rVV10 force constants in VASP, 4 runs (100 atoms): 483 to 1,211 s each on 16 vCPUs (AMD EPYC).", "r²SCAN+rVV10 elastic constants in VASP, 6 runs (100 atoms): 707 to 1,396 s each on 16 vCPUs (AMD EPYC, Intel Xeon).", "HSE06 levels in VASP, 4 runs (100 atoms): 128 to 197 s each on 16 vCPUs (AMD EPYC).", "r²SCAN optical spectrum in VASP, 4 runs (100 atoms): 329 to 704 s each on 16 vCPUs (AMD EPYC, Intel Xeon)."]}